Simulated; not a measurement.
{"formula": "C15H12ClN3O5", "space_group": "P2_1", "property": "band gap", "method": {"name": "HSE06, without phonons or spin–orbit coupling, but for the values that name the coupling", "program": "dft", "known_error": ""}, "notes": ["Coordinates of k are in the reciprocal axes of the conventional cell."], "values": {"band_gap_eV": 2.38, "gap_type": "direct", "valence_top_at": "zone-boundary point k = (0.5, 0.5, −0.5)", "conduction_bottom_at": "zone-boundary point k = (0.5, 0.5, −0.5)", "least_direct_gap_eV": 2.38, "band_gap_with_spin_orbit_eV": 2.38}, "structure": {"cell": {"a": 4.729, "b": 6.033, "c": 24.817, "beta": 94.97}, "sites": [["C", "2a", -0.0067, 0, 0.4048], ["C", "2a", 0.013, 0.7694, 0.3229], ["C", "2a", 0.0829, 0.1781, 0.4372], ["C", "2a", 0.1177, 0.958, 0.3568], ["C", "2a", 0.1564, 0.2302, 0.1899], ["C", "2a", 0.2192, 0.4264, 0.9758], ["C", "2a", 0.2255, 0.4377, 0.2154], ["C", "2a", 0.2965, 0.3141, 0.4208], ["C", "2a", 0.295, 0.1589, 0.1456], ["C", "2a", 0.3466, 0.7213, 0.9213], ["C", "2a", 0.3316, 0.0976, 0.3412], ["C", "2a", 0.4216, 0.277, 0.373], ["C", "2a", 0.4491, 0.003, 0.853], ["C", "2a", 0.4252, 0.5724, 0.1917], ["C", "2a", 0.5074, 0.7926, 0.876], ["H", "2a", -0.0111, 0.2112, 0.4747], ["H", "2a", 0.0494, 0.9135, 0.7254], ["H", "2a", -0.0049, 0.4502, 0.9631], ["H", "2a", 0.174, 0.3918, 0.5835], ["H", "2a", 0.2676, 0.2507, 0.9797], ["H", "2a", 0.243, -0.0027, 0.1288], ["H", "2a", 0.2699, 0.5137, 0.0138], ["H", "2a", 0.2982, 0.1098, 0.8708], ["H", "2a", 0.4116, 0.7068, 0.2981], ["H", "2a", 0.428, 0.07, 0.3037], ["H", "2a", 0.4139, 0.887, 0.6389], ["H", "2a", 0.4803, 0.7324, 0.2092], ["O", "2a", 0.0934, 0.4047, 0.8134], ["O", "2a", 0.1889, 0.6461, 0.753], ["O", "2a", 0.1848, 0.8415, 0.9432], ["O", "2a", 0.2248, 0.1853, 0.6751], ["O", "2a", 0.3913, 0.5085, 0.9348], ["N", "2a", 0.0518, 0.5858, 0.7913], ["N", "2a", 0.1137, 0.5003, 0.2609], ["N", "2a", 0.1969, 0.6889, 0.2886], ["Cl", "2a", 0.4159, 0.5352, 0.4614]], "relaxed_in": "r²SCAN+rVV10", "starting_structure": "a measured one from the Crystallography Open Database"}, "ground_state": {"method": "r²SCAN+rVV10", "program": "dft", "energy_above_hull_meV_per_atom": 358, "band_gap_eV": 1.68, "magnetic_order": "none"}, "notes_on_the_results": {"notes": ["The valence bands are as high at the zone-boundary point k = (0.5, 0, −0.5), to within 0.01 eV.", "Spin–orbit coupling doesn't change the gap in r²SCAN on this structure, and so is taken not to change HSE06's."]}, "run_times": {"this_property": ["HSE06 single point with band energies (72 atoms, 18 k-points, bands at 7 k-points): 2.1 min on 32 vCPUs (Intel Xeon).", "r²SCAN single point, 2 runs (72 atoms): 10 s (18 k-points) and 36 s (60 k-points) on 16 vCPUs (Intel Xeon).", "r²SCAN single point with band energies, 3 runs (72 atoms, 18 k-points): from 30 s (bands at 24 k-points) to 72 s (bands at 47 k-points) on 16 vCPUs (Intel Xeon), summing to 2.3 min.", "r²SCAN+SOC single point with band energies (72 atoms, 18 k-points, with a search for the band edges over many further k-points): 3.7 min on 16 vCPUs (Intel Xeon).", "Together these used 2.9 vCPU-hours.", "Of these, the runs added for a study of the band edges with spin–orbit coupling (methods run: r²SCAN, r²SCAN+SOC) used 1.8 vCPU-hours.", "A calculation may also rest on runs that weren't added for it."]}}